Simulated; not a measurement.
{"material": "amorphous Si₂₆Te₇₄", "nominal_atomic_percent": {"Si": 26.0, "Te": 74.0}, "how_its_cells_were_made": "A learned potential (a NEP) cooled 6 melts of about 100 atoms (starting temperature 1200 K) at 0.7 K/ps, under 0.3 GPa, and another, PET-MAD, annealed them. VASP, in r²SCAN+rVV10 without spin, then relaxed each glass's atoms and volume at 0 K. The melts were cooled under a load, which was chosen to bring six trial glasses near their measured densities. So fast a quench leaves more disorder than a real glass has, and the composition may really crystallise or unmix.", "cell": "Number 2 of 6. One cell's values scatter about the glass's.", "atoms_in_the_cell": {"Si": 26, "Te": 74}, "structure": {"method": "A learned potential's quench, last relaxed in r²SCAN+rVV10 by our DFT code.", "cubic_cell_side_angstrom": 15.262, "positions_angstrom": {"Si": [[3.95, 7.23, 0.07], [7.52, 7.73, 8.52], [9.74, 5.38, 14.23], [4.15, 10.99, 9.93], [12.39, 13.1, 4.99], [10.42, 0.28, 8.67], [1.55, 13.47, 11.11], [5.03, 1.88, 5.64], [6.14, 5.53, 6.16], [0.55, 14.09, 1.03], [8.49, 3.84, 8.58], [12.66, 12.9, 2.71], [13.85, 5.89, 7.28], [8.02, 1.9, 14.55], [9.45, 11.38, 3.4], [9.31, 14.0, 12.2], [1.65, 6.78, 15.1], [1.73, 1.53, 10.59], [12.84, 13.94, 11.17], [14.92, 14.24, 12.26], [14.96, 3.96, 0.98], [6.32, 5.02, 0.4], [14.16, 5.95, 1.95], [3.6, 14.02, 12.1], [12.03, 4.98, 14.41], [0.34, 11.37, 3.93]], "Te": [[13.92, 15.1, 2.35], [14.66, 6.81, 9.47], [4.17, 12.77, 6.38], [2.54, 7.53, 11.48], [6.17, 2.25, 3.43], [4.66, 10.31, 7.57], [12.28, 11.44, 11.39], [8.63, 5.59, 1.25], [12.8, 7.14, 0.18], [10.02, 9.11, 2.47], [14.63, 12.51, 5.98], [1.16, 4.47, 14.24], [10.38, 13.01, 1.67], [14.58, 12.88, 14.37], [9.85, 7.61, 13.07], [5.96, 0.83, 7.78], [7.79, 0.08, 2.73], [1.98, 3.61, 9.21], [2.18, 0.65, 0.42], [13.78, 10.67, 2.31], [2.02, 9.79, 4.86], [8.29, 4.18, 6.11], [12.89, 4.76, 12.03], [13.24, 3.44, 7.24], [8.79, 3.54, 12.78], [5.29, 6.66, 8.27], [1.51, 14.84, 9.02], [10.53, 2.65, 9.53], [2.01, 12.71, 2.58], [9.35, 11.59, 13.01], [5.31, 13.15, 10.48], [15.05, 1.52, 12.26], [7.79, 9.21, 0.76], [5.72, 6.47, 13.67], [0.98, 1.48, 6.38], [12.87, 10.59, 8.79], [1.29, 2.56, 2.36], [6.34, 2.9, 9.54], [6.91, 11.54, 3.5], [2.5, 10.72, 14.11], [7.46, 11.78, 15.1], [3.93, 9.59, 0.94], [7.78, 9.67, 10.14], [12.03, 7.17, 6.02], [5.69, 2.62, 15.18], [3.04, 0.5, 4.84], [0.55, 8.32, 13.4], [3.81, 13.33, 14.5], [9.52, 0.37, 6.3], [4.04, 4.18, 5.69], [9.55, 1.62, 1.28], [12.4, 7.39, 11.35], [6.75, 13.35, 5.7], [1.59, 11.07, 10.35], [10.49, 11.62, 5.72], [6.51, 7.36, 4.44], [12.43, 5.44, 3.76], [11.38, 0.05, 12.74], [5.32, 9.23, 11.37], [0.98, 7.36, 2.22], [0.76, 8.76, 7.15], [0.73, 6.19, 6.0], [12.04, 0.37, 5.22], [11.04, 8.53, 8.8], [12.82, 2.82, 0.21], [3.3, 4.91, 11.34], [12.87, 14.8, 8.78], [8.35, 8.49, 6.25], [4.53, 5.74, 2.05], [14.64, 3.28, 4.82], [3.85, 1.27, 11.98], [8.92, 6.01, 9.8], [8.89, 13.84, 9.71], [7.3, 15.03, 13.37]]}}, "density": {"method": "The volume that VASP's r²SCAN+rVV10 gave after the learned potential's quench.", "known_error": "It was about 4% under the measured density in 32 chalcogenide glasses and films.", "g_per_cm3": 4.75}, "thermal_conductivity": {"method": "Calculated by the harmonic theory of Allen and Feldman, in r²SCAN+rVV10 without spin, by our plane-wave PAW DFT code. That relaxed the cell's atoms again at its volume, to 0.003 eV/Å, and found its force constants by perturbation theory, at 300 eV and Γ. They were interpolated to 4×4×4 wavevectors. The long-ranged forces of the Born charges are left out in this cell, where the filled and empty levels at that k-point, which may be a defect's, lie within 0.5 eV, and the levels there are smeared by 0.05 eV. A mode's diffusivity sums its couplings to the others by the heat flux, and we gave that sum's delta function a Gaussian's standard deviation of 0.31 meV, which is four spacings of the lower half of the modes. The modes have Bose–Einstein statistics, and the structure is frozen at every temperature. Anharmonicity, the long free paths of sound waves, any electrons' heat and a film's interfaces are left out.", "known_error": "It usually reads low, and it failed its check on changes. For about 35 chalcogenide glasses and films at room temperature, it gave a median of about 0.75 of the measured value, and 0.6 to 1.15 for eight in ten. Most bulk selenides read about 0.7, as did Ge₂Sb₂Te₅, the best-measured film, while one laboratory's films and two Te-rich glasses mostly read high. It followed the changes among bulk Ge–Ga–Se glasses, but among like tellurides it did worse than assuming none. Other temperatures are unchecked, and many such glasses soften or crystallise below 600 K.", "at_300_k_w_per_m_k": 0.119, "along_x_y_and_z_at_300_k_w_per_m_k": [0.106, 0.127, 0.125], "by_temperature_w_per_m_k": {"100 K": 0.111, "150 K": 0.116, "200 K": 0.118, "250 K": 0.119, "300 K": 0.119, "400 K": 0.12, "500 K": 0.12, "600 K": 0.121}}, "run_times": ["r²SCAN+rVV10 relaxation, perturbation theory and Allen–Feldman sums in our DFT code (100 atoms): 2,152 s on 16 vCPUs (AMD EPYC)."]}